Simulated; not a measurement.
{"series": "Capture at the (+1/0) level of In on an anion's site, in several hosts", "what_changes": "the host", "about": "These values are gathered from the members' own records, and the series may have further members that aren't given here. A pair of members is compared in the methods that have both. The methods disagree on it if two put it in opposite orders, each by more than any stated margin, and it's otherwise too close to tell if one is within that margin. Signs are counted likewise. A percentage is null where the mean size is within the margin. Agreement between methods doesn't show that they're right.", "quantities": [{"quantity": "the level above the valence band, in eV", "methods_and_checks": ["DFT, in supercells of 120 to 224 sites, with the screened hybrid HSE06, r²SCAN with 1/ε∞ of exact exchange (DD-r²SCAN), the middle-range hybrid HISS and plain r²SCAN. Each has its own band edges and its own curves, along the line between the two charges' minima. A small v is a vacancy. HSE06's levels passed their lab check, missing 55 measured ones, mostly in Si, Ge and GaN, by 0.13 eV on average (10% of the gap), while HISS's and r²SCAN's failed it. HSE06's differences within a host missed by 0.14 eV, nearly their own mean size, its only three in oxides were about 0.4 eV too shallow, and no gate oxide or silicon nitride was checked."], "members": [{"member": "In_As in In₀.₅Ga₀.₅As, with In and Ga in alternate (001) planes (the real alloy is mostly random)", "HSE06": 0.2, "DD-r²SCAN": 0.22, "HISS": 0.3, "r²SCAN": 0.07}, {"member": "In_P in zinc-blende InP", "HSE06": 0.68, "DD-r²SCAN": 0.69, "HISS": 0.83, "r²SCAN": 0.45}], "agreement": {"margin": 0.03, "all methods": {"on_each_member's_sign": {"agree": 2, "disagree": 0}, "on_each_pair's_order": {"disagree": 0}}, "DD-r²SCAN against HSE06": {"on_each_member's_sign": {"agree": 2, "disagree": 0}, "on_each_pair's_order": {"disagree": 0}, "mean_difference": 0.015, "mean_absolute_difference_as_percent_of_the_mean_size": 3.4, "mean_absolute_difference_in_changes_between_members_as_percent_of_their_mean_size": 2.1}, "HISS against HSE06": {"on_each_member's_sign": {"agree": 2, "disagree": 0}, "on_each_pair's_order": {"disagree": 0}, "mean_difference": 0.125, "mean_absolute_difference_as_percent_of_the_mean_size": 28.4, "mean_absolute_difference_in_changes_between_members_as_percent_of_their_mean_size": 10.4}, "r²SCAN against HSE06": {"on_each_member's_sign": {"agree": 2, "disagree": 0}, "on_each_pair's_order": {"disagree": 0}, "mean_difference": -0.18, "mean_absolute_difference_as_percent_of_the_mean_size": 40.9, "mean_absolute_difference_in_changes_between_members_as_percent_of_their_mean_size": 20.8}}}, {"quantity": "the mean of the two charges' relaxation energies, in eV", "methods_and_checks": ["DFT, in supercells of 120 to 224 sites, with the screened hybrid HSE06, r²SCAN with 1/ε∞ of exact exchange (DD-r²SCAN), the middle-range hybrid HISS and plain r²SCAN. Each has its own band edges and its own curves, along the line between the two charges' minima. A small v is a vacancy. These missed their lab check: 20 in HSE06, mostly in GaN, were too large by 0.17 eV on average (53% of their mean), as an offset and not a factor, though changes within a host were good to 28%."], "members": [{"member": "In_As in In₀.₅Ga₀.₅As, with In and Ga in alternate (001) planes (the real alloy is mostly random)", "note": "r²SCAN's rests on an extended curve.", "DD-r²SCAN": 0.19, "r²SCAN": 0.16}, {"member": "In_P in zinc-blende InP", "HSE06": 0.27, "HISS": 0.29, "r²SCAN": 0.23}]}, {"quantity": "the classical barrier to capturing an electron, in eV, where the level is in the gap and the curves give one under 2.5", "methods_and_checks": ["DFT, in supercells of 120 to 224 sites, with the screened hybrid HSE06, r²SCAN with 1/ε∞ of exact exchange (DD-r²SCAN), the middle-range hybrid HISS and plain r²SCAN. Each has its own band edges and its own curves, along the line between the two charges' minima. A small v is a vacancy. These missed their lab check: half of 16 in HSE06 were 0.12 to 2.3 eV where the measured activation energy is under 0.09, so a high one doesn't show that the real capture is slow."], "members": [{"member": "In_As in In₀.₅Ga₀.₅As, with In and Ga in alternate (001) planes (the real alloy is mostly random)", "HSE06": 0.04, "DD-r²SCAN": 0.05, "r²SCAN": 0.0}, {"member": "In_P in zinc-blende InP", "note": "HSE06's, DD-r²SCAN's, HISS's and r²SCAN's rest on an extended curve."}]}, {"quantity": "the classical barrier to capturing a hole, in eV, where the level is in the gap and the curves give one under 2.5", "methods_and_checks": ["DFT, in supercells of 120 to 224 sites, with the screened hybrid HSE06, r²SCAN with 1/ε∞ of exact exchange (DD-r²SCAN), the middle-range hybrid HISS and plain r²SCAN. Each has its own band edges and its own curves, along the line between the two charges' minima. A small v is a vacancy. These missed their lab check: half of 16 in HSE06 were 0.12 to 2.3 eV where the measured activation energy is under 0.09, so a high one doesn't show that the real capture is slow."], "members": [{"member": "In_As in In₀.₅Ga₀.₅As, with In and Ga in alternate (001) planes (the real alloy is mostly random)", "note": "DD-r²SCAN's and HISS's rest on an extended curve.", "HSE06": 0.0, "DD-r²SCAN": 0.0, "HISS": 0.01, "r²SCAN": 0.01}, {"member": "In_P in zinc-blende InP", "r²SCAN": 0.07}]}]}